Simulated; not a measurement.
{"formula": "ScCuAl5", "space_group": "P4/mmm", "property": "optical response and colour of a metal", "method": {"name": "r²SCAN", "program": "dft", "known_error": "In our tests on 21 metals, its reflectance near 633 nm missed the measured one by 4 percentage points in the median, but by 19 to 28 in copper, TiN and AuAl₂, and in an earlier test by 38 in VN."}, "notes": ["The spectrum is that of independent particles, without local fields or spin–orbit coupling. The free electrons' damping isn't calculated, but taken as 0.1 eV. The transitions between bands are smeared by 0.1 eV, and their lifetimes, which would smooth peaks and dips, are left out.", "A reflectance is a flat surface's at normal incidence, and the colour is that of its mirror reflection in daylight. They and ε are means over polarisations. The film is free-standing and has that mean ε, and the sunlight is AM1.5G. The sphere is far smaller than the wavelength, and a value for a range is a mean over photon energy. The dip is the lowest clear local minimum from 390 to 750 nm, and its place is only rough.", "The lowest plasmon is taken as the first energy at which ε₁ rises through zero with an ε₂ under 2, or under 5 if that zero is sharp. The strongest peak of energy loss can lie far higher. Over 8 eV ε₁ often grazes zero, so the plasmon can be many eV wide, and another zero could have counted. Its energy hasn't been tested against measurement."], "structure": {"cell": {"a": 4.159, "c": 6.697}, "sites": [["Sc", "1a", 0, 0, 0], ["Cu", "1b", 0, 0, 0.5], ["Al", "1c", 0.5, 0.5, 0], ["Al", "4i", 0, 0.5, 0.2953]], "relaxed_in": "r²SCAN", "starting_structure": "a calculated one from the Alexandria database"}, "values": {"unscreened_plasma_energy_of_free_electrons_eV": 5.3, "least_unscreened_plasma_energy_over_polarisations_eV": 4.09, "polarisation_of_plasmon_and_onset": "across c", "lowest_plasmon_eV": 15.7, "interband_onset_eV": null, "reflectance_percent": {"450 nm": 57, "550 nm": 58, "633 nm": 56, "650 nm": 54}, "permittivity_at_633_nm": {"ε1": 7.4, "ε2": 29}, "dip_in_reflectance": {"wavelength_nm": 720, "reflectance_percent": 49}, "interband_ε2": {"0.5 eV": 50, "0.75 eV": 39, "1 eV": 33, "1.25 eV": 22, "1.5 eV": 18, "2 eV": 29, "3 eV": 23, "5 eV": 7.3}, "colour_CIELAB": {"L*": 81, "a*": -1, "b*": 0, "C*": 1}, "sunlight_absorbed_by_an_opaque_piece_percent": 39, "daylight_through_a_10_nm_film_percent": 15, "width_of_hyperbolic_range_eV": 0.0, "absorption_of_a_small_sphere_in_water_um2_per_um3": {"400 to 700 nm": 10, "700 to 1350 nm": 5.8}, "mean_interband_ε2_from_800_to_2500_nm": 31}, "ground_state": {"method": "r²SCAN", "program": "dft", "energy_above_hull_meV_per_atom": 54, "magnetic_order": "none"}, "notes_on_the_results": {"notes": ["The free electrons' plasma energy is 5.30 eV (5.8 across c and 4.1 along c). The plasmon is given for light polarised across c, where the crystal conducts best. That polarisation's ε₁ first rises through zero at 1.62 eV, but with an ε₂ of 15 that is too damped to count as a plasmon. The lowest zero that is sharp, or has little loss, is the plasmon at 15.70 eV.", "Up to 8 eV, the mean ε₂ of the transitions between bands has a local peak of 29 at 2.1 eV. For light polarised across c, the ε₂ of the transitions between bands is already over 1 at 0.3 eV, the lowest energy that is looked at, so no onset is given. A clear window, in which it stays under 1 just above the plasmon, is looked for only where the plasmon lies under 5 eV.", "At 633 nm, depending on the polarisation, it reflects 53% across c and 61% along c, a contrast of 8 points.", "Between 0.5 and 5 eV, a small sphere of it in water absorbs with its most prominent peak at 1.60 eV, where its cross-section for each volume is 8.7 μm² per μm³ and ε is −0.72 + 15i for the polarisation that absorbs most. By 5 eV that cross-section has risen further, to 48. The sphere's plasmon needs ε₁ near −3.5 and a small ε₂.", "From 2.16 eV to 2.86 eV, ε₁ is negative for one polarisation and positive for another, and that is the widest of several such stretches. But to count as hyperbolic it has to be larger in size than ε₂ in both, and no such range is 0.05 eV wide. Within that stretch it comes nearest at 2.68 eV, where ε is 2.2 + 22i across c and −5.3 + 26i along c."]}, "run_times": {"this_property": ["r²SCAN single point with independent-particle optics (7 atoms, 512 k-points, 65 bands, k·p interpolation between the k-points): 42 s on 4 vCPUs (AMD EPYC)."]}}